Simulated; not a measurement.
{"formula": "La2Ni7", "space_group": "P6_3/mmc", "property": "optical response and colour of a metal", "method": {"name": "r²SCAN", "program": "dft", "known_error": "In our tests on 21 metals, its reflectance near 633 nm missed the measured one by 4 percentage points in the median, but by 19 to 28 in copper, TiN and AuAl₂, and in an earlier test by 38 in VN."}, "notes": ["The spectrum is that of independent particles, without local fields or spin–orbit coupling. The free electrons' damping isn't calculated, but taken as 0.1 eV. The transitions between bands are smeared by 0.1 eV, and their lifetimes, which would smooth peaks and dips, are left out.", "A reflectance is a flat surface's at normal incidence, and the colour is that of its mirror reflection in daylight. They and ε are means over polarisations. The film is free-standing and has that mean ε, and the sunlight is AM1.5G. The sphere is far smaller than the wavelength, and a value for a range is a mean over photon energy.", "These are the figures of the magnetic order that is given, and can change much with that order. The plasma energy and colour can be far off if the moments are false. r²SCAN misplaces the f levels of La, so the transitions from or to them are unreliable.", "The lowest plasmon is taken as the first energy at which ε₁ rises through zero with an ε₂ under 2, or under 5 if that zero is sharp. The strongest peak of energy loss can lie far higher. Over 8 eV ε₁ often grazes zero, so the plasmon can be many eV wide, and another zero could have counted. Its energy hasn't been tested against measurement.", "The remaining notes are on the crystal's structure and ground state.", "r²SCAN can give a metal moments that are too large, or that the real one lacks, and can choose the wrong order."], "caution": "The crystal's structure or ground state is in some doubt; see the notes after the results.", "values": {"unscreened_plasma_energy_of_free_electrons_eV": 2.27, "least_unscreened_plasma_energy_over_polarisations_eV": 1.67, "polarisation_of_plasmon_and_onset": "across c", "lowest_plasmon_eV": 11.13, "interband_onset_eV": null, "reflectance_percent": {"450 nm": 54, "550 nm": 59, "633 nm": 61, "650 nm": 61}, "permittivity_at_633_nm": {"ε1": -2.8, "ε2": 27}, "interband_ε2": {"0.5 eV": 76, "0.75 eV": 57, "1 eV": 50, "1.25 eV": 41, "1.5 eV": 33, "2 eV": 26, "3 eV": 14, "5 eV": 8.6}, "plasmonic_quality_−ε1/ε2_at_633_nm": 0.1, "colour_CIELAB": {"L*": 81, "a*": 0, "b*": 4, "C*": 4}, "sunlight_absorbed_by_an_opaque_piece_percent": 39, "daylight_through_a_10_nm_film_percent": 20, "width_of_hyperbolic_range_eV": 0.0, "absorption_of_a_small_sphere_in_water_um2_per_um3": {"400 to 700 nm": 14, "700 to 1350 nm": 3.9}, "mean_interband_ε2_from_800_to_2500_nm": 49}, "structure": {"cell": {"a": 4.99, "c": 24.479}, "sites": [["La", "4f", "1/3", "2/3", 0.0308], ["La", "4f", "1/3", "2/3", 0.174], ["Ni", "2a", 0, 0, 0], ["Ni", "4e", 0, 0, 0.1693], ["Ni", "4f", "1/3", "2/3", 0.6684], ["Ni", "6h", 0.833, 0.666, 0.25], ["Ni", "12k", 0.1659, 0.3318, 0.5881]], "relaxed_in": "r²SCAN", "starting_structure": "a measured one from the Crystallography Open Database"}, "ground_state": {"method": "r²SCAN", "program": "dft", "energy_above_hull_meV_per_atom": 0, "magnetic_order": "ferromagnetic", "kind_of_order_is_decided_in_this_method": false}, "notes_on_the_results": {"notes": ["The free electrons' plasma energy is 2.27 eV (2.5 across c and 1.7 along c). The plasmon is given for light polarised across c, where the crystal conducts best. That polarisation's ε₁ first rises through zero at 0.48 eV, but with an ε₂ of 67 that is too damped to count as a plasmon. The lowest zero that is sharp, or has little loss, is the plasmon at 11.13 eV.", "For light polarised across c, the ε₂ of the transitions between bands is already over 1 at 0.3 eV, the lowest energy that is looked at, so no onset is given. A clear window, in which it stays under 1 just above the plasmon, is looked for only where the plasmon lies under 5 eV.", "At 633 nm, depending on the polarisation, it reflects 60% across c and 62% along c, a contrast of 2 points.", "The absorption of a small sphere of it in water has no strong, clear peak between 0.5 and 5 eV, but rises to 63 μm² per μm³ by 5 eV. The sphere's plasmon needs ε₁ near −3.5 and a small ε₂.", "From 0.91 eV to 1.94 eV, ε₁ is negative for one polarisation and positive for another, and that is the widest of several such stretches. But to count as hyperbolic it has to be larger in size than ε₂ in both, and no such range is 0.05 eV wide. Within that stretch it comes nearest at 1.16 eV, where ε is 7.4 + 40i across c and −12 + 49i along c.", "The remaining notes are on the crystal's structure and ground state.", "The magnetic order is undecided, since the lowest states are too close to rank with confidence."]}, "run_times": {"this_property": ["r²SCAN single point with independent-particle optics (36 atoms, 200 k-points, 698 bands, k·p interpolation between the k-points, spin-polarised): 11 min on 16 vCPUs (AMD EPYC)."]}}